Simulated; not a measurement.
{"formula": "Li2MnHfS4", "space_group": "P2/m", "property": "effective masses", "method": {"name": "r²SCAN without spin–orbit coupling or phonons, as the bare bands' conductivity masses, averaged over each edge's carriers at 300 K", "program": "The DFT code and BoltzTraP2 26.3.1", "known_error": "We have no test on magnets, whose masses depend strongly on the functional."}, "notes": ["A carrier's mass is the harmonic mean over directions.", "The distance to the next band is the least at one k-point, among the states within 0.1 eV of the edge.", "The moments are held in their order, which a real crystal may have lost at 300 K. Another order, even of nearly the same energy, can halve or double a heavy mass.", "The remaining notes are on the crystal's structure and ground state.", "r²SCAN can choose the wrong magnetic order, or give one to a crystal that really has none."], "caution": "Some of these results are doubtful; see the notes after them.", "values": {"electron_mass_mₑ": 0.54, "electron_masses_by_direction_mₑ": {"along b": 0.25, "along [101]": 0.66, "along [10−1]": 11}, "electron_density_of_states_mass_mₑ": 1.1, "effective_density_of_conduction_states_at_300_K_per_cm3": 2.8e+19, "distance_to_the_next_conduction_band_of_its_spin_eV": 0.58, "hole_mass_mₑ": 0.97, "hole_masses_by_direction_mₑ": {"along b": 0.6, "along [101]": 0.79, "along [10−1]": 6.8}, "hole_density_of_states_mass_mₑ": 1.8, "effective_density_of_valence_states_at_300_K_per_cm3": 6.3e+19, "distance_to_the_next_valence_band_of_its_spin_eV": 0.56}, "structure": {"cell": {"a": 6.358, "b": 3.672, "c": 6.421, "beta": 109.12}, "sites": [["Li", "1a", 0, 0, 0], ["Li", "1e", 0.5, 0.5, 0], ["Mn", "1f", 0, 0.5, 0.5], ["Hf", "1g", 0.5, 0, 0.5], ["S", "2m", 0.2494, 0, 0.7352], ["S", "2n", 0.2609, 0.5, 0.2573]], "relaxed_in": "r²SCAN", "starting_structure": "a calculated one from the Alexandria database"}, "ground_state": {"method": "r²SCAN", "program": "dft", "energy_above_hull_meV_per_atom": 33, "magnetic_order": "antiferromagnetic"}, "notes_on_the_results": {"notes": ["The gap of these bands, 0.46 eV, is well under HSE06's, 1.25, so a light band's mass is probably too light.", "The real crystal may be a metal, without these band edges.", "The magnetic cell is twice as large as the crystal's primitive cell. That folds the bands, so the next band can be the same one, brought from another wavevector.", "The remaining notes are on the crystal's structure and ground state.", "Without a U, the gap in r²SCAN of a compound with moments on an open d shell can be several times too narrow."]}, "run_times": {"this_property": ["r²SCAN single point with band energies, 7 runs (16 atoms, 128 k-points, spin-polarised): from 15 s (bands at 1 k-point) to 49 s (bands at 320 k-points) on 16 vCPUs (Intel Xeon), summing to 4.1 min.", "BoltzTraP2, band interpolation and Boltzmann transport (16 atoms, 6 bands, 760 irreducible k-points): 22 s on 4 vCPUs (Intel Xeon).", "Together these used 67 vCPU-minutes."]}}